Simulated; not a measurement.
{"formula": "Sn4GeTe4Se", "space_group": "R3m", "property": "Seebeck coefficient against doping and temperature", "of": {"carriers": "holes"}, "method": {"name": "Boltzmann equation at a constant relaxation time, on r²SCAN's bands with spin–orbit coupling and without rVV10", "program": "The DFT code and BoltzTraP2 26.3.1", "known_error": "In our tests on six undoped semimetals at 300 K, it had the wrong sign in four, and missed the measured coefficients by 9 to 177 μV/K. In later tests with the DFT code on ScAs and WSi₂, whose bands overlap by over 1 eV, it had the right signs, and missed their small coefficients by up to 7 μV/K. In our tests on 18 doped crystals with gaps under 1 eV in r²SCAN, it missed 76 measured coefficients by 24 μV/K in the median, and nine in ten by under 100. Our checks add no k-points between the lines that a note describes, so a value can occasionally be off by several times what they show, above all where many bands cross near an edge, as in a supercell."}, "notes": ["Each mass is that of one parabolic band with as many holes and the same conductivity or Seebeck coefficient. Those are of the holes alone, and count the undoped crystal's own among them.", "The values without an axis are for grains of all orientations side by side.", "While one sign of carrier conducts, the coefficient depends on how the relaxation time changes with energy, and not on its length. The second set of values has scattering in proportion to the density of states, which in doped crystals missed measurements by more, nearly always falling short, and sometimes had the wrong sign.", "Doping only moves the Fermi level in the static crystal's bands, which is crude at 10²¹ per cm³. Phonon drag and polarons are left out, and whether the crystal can be so doped or so heated isn't calculated.", "The remaining notes are on the crystal's structure and ground state.", "The ground state's two gaps alone don't show whether spin–orbit coupling has inverted the bands.", "With spin–orbit coupling a gap in r²SCAN+rVV10 is usually too narrow, unless the bands are inverted, so it needn't be nearer the real one than the gap without."], "caution": "Some of these results are doubtful; see the notes after them.", "values": {"net_doping_per_cm3": [1e+18, 1e+19, 1e+20, 1e+21], "seebeck_coefficient_microvolt_per_K": {"300 K": [128, 129, 75, null], "600 K": [-29, 103, 148, 62], "900 K": [-15, 36, 188, 87]}, "seebeck_coefficient_with_scattering_by_density_of_states_microvolt_per_K": {"300 K": [154, 91, 12, null], "600 K": [69, 96, 35, 17], "900 K": [59, 68, 62, 25]}, "seebeck_coefficient_by_axis_microvolt_per_K": {"a": {"300 K": [179, 131, 66, null], "600 K": [20, 126, 136, 60], "900 K": [15, 61, 179, 84]}, "c": {"300 K": [-162, 108, 118, null], "600 K": [-197, -22, 202, 66], "900 K": [-104, -45, 220, 96]}}, "conductivity_over_relaxation_time_1e18_per_ohm_m_s": {"300 K": [0.29, 1.4, 10, null], "600 K": [1.6, 1.9, 11, 100], "900 K": [4.6, 4.7, 11, 94]}, "conductivity_over_relaxation_time_by_axis_1e18_per_ohm_m_s": {"a": {"300 K": [0.37, 2.0, 13, null], "600 K": [1.9, 2.4, 13, 110], "900 K": [5.2, 5.4, 13, 100]}, "c": {"300 K": [0.13, 0.3, 5.4, null], "600 K": [1.1, 0.89, 6.1, 80], "900 K": [3.5, 3.3, 7.2, 77]}}, "undoped_seebeck_coefficient_microvolt_per_K": {"300 K": -27, "600 K": -47, "900 K": -21}, "undoped_seebeck_coefficient_with_scattering_by_density_of_states_microvolt_per_K": {"300 K": 57, "600 K": 62, "900 K": 57}, "undoped_seebeck_coefficient_by_axis_microvolt_per_K": {"a": {"300 K": 57, "600 K": 3, "900 K": 10}, "c": {"300 K": -282, "600 K": -210, "900 K": -110}}, "undoped_conductivity_over_relaxation_time_1e18_per_ohm_m_s": {"300 K": 0.24, "600 K": 1.6, "900 K": 4.6}, "undoped_conductivity_over_relaxation_time_by_axis_1e18_per_ohm_m_s": {"a": {"300 K": 0.27, "600 K": 1.9, "900 K": 5.2}, "c": {"300 K": 0.18, "600 K": 1.1, "900 K": 3.5}}, "undoped_carriers_of_each_sign_per_cm3": {"300 K": 7.4e+17, "600 K": 6.6e+18, "900 K": 2.2e+19}, "fermi_level_below_the_valence_band_top_eV": {"300 K": [-0.03, 0.04, 0.21, null], "600 K": [-0.03, 0.01, 0.19, 0.5], "900 K": [-0.01, 0.01, 0.15, 0.48]}, "conductivity_mass_in_electron_masses": {"300 K": [0.17, 0.2, 0.27, null], "600 K": [0.23, 0.23, 0.27, 0.28], "900 K": [0.25, 0.26, 0.27, 0.3]}, "seebeck_mass_in_electron_masses": {"300 K": [0.25, 0.24, 0.56, null], "600 K": [0.33, 0.35, 0.65, 1.1], "900 K": [0.56, 0.57, 0.75, 1.0]}, "highest_power_factor_over_relaxation_time_1e10_W_per_m_K2_s": {"300 K": 15, "600 K": 46, "900 K": 80}, "doping_at_that_power_factor_per_cm3": {"300 K": 4e+20, "600 K": 5e+20, "900 K": 5e+20}, "seebeck_coefficient_at_that_power_factor_microvolt_per_K": {"300 K": 57, "600 K": 94, "900 K": 121}, "with_a_coefficient_of_at_least_100_microvolt_per_K": {"highest_power_factor_over_relaxation_time_1e10_W_per_m_K2_s": {"300 K": 2.4, "600 K": 46}, "doping_at_that_power_factor_per_cm3": {"300 K": 8e+18, "600 K": 4e+20}, "seebeck_coefficient_at_that_power_factor_microvolt_per_K": {"300 K": 141, "600 K": 101}}, "gap_of_these_bands_eV": 0.11}, "structure": {"cell": {"a": 4.357, "c": 54.724}, "sites": [["Sn", "3a", 0, 0, 0], ["Sn", "3a", 0, 0, 0.1933], ["Sn", "3a", 0, 0, 0.4033], ["Sn", "3a", 0, 0, 0.5966], ["Ge", "3a", 0, 0, 0.8021], ["Te", "3a", 0, 0, 0.1089], ["Te", "3a", 0, 0, 0.3023], ["Te", "3a", 0, 0, 0.7056], ["Te", "3a", 0, 0, 0.899], ["Se", "3a", 0, 0, 0.501]], "relaxed_in": "r²SCAN+rVV10", "starting_structure": "a calculated one from the Materials Project"}, "ground_state": {"method": "r²SCAN+rVV10", "program": "dft", "energy_above_hull_meV_per_atom": 28, "magnetic_order": "none"}, "notes_on_the_results": {"notes": ["The undoped crystal's own electrons and holes change the coefficient by 10 μV/K or more up to 10¹⁸ per cm³ at 300 K, up to 10¹⁹ at 600 K and up to 10²⁰ at 900 K, and the second set's often at heavier doping and lower temperature too. Those values, of which some even have their sign reversed, hang on the gap, and on giving electrons and holes the same relaxation time. r²SCAN usually makes a gap too narrow. HSE06 gives these bands a gap of 0.17 eV.", "The bands have a gap of 0.11 eV, against a gap of 0.27 eV without spin–orbit coupling. A narrow gap or an overlap can change much with the method, and these results with it.", "The sums count the calculated bands' states within 1.2 eV of the band edges, with BoltzTraP2's limit on the Fermi function's argument (fd._FD_XMAX) set to 60. For the second set, our script finds the mean squared velocity at each energy in bins of 0.005 meV, on up to eight randomly shifted k-meshes.", "BoltzTraP2 interpolated the bands from 2,934 k-points that symmetry leaves distinct, and misses further points near the edges by about 2 meV. The crystal's lattice planes lie up to 18.2 Å apart, so each k-point near a band edge was put on a line of 16 across the zone, at right angles to those planes. As a check, the sums were repeated with lines of half as many, and with a Fourier series that is smoother from one line to the next, and on a coarser mesh of the interpolated bands, each time with other random shifts. That changes the given tables of Seebeck coefficients and conductivities by 5% or less, with a coefficient's size taken as at least 86 μV/K and at most 500.", "The undoped values hang on the gap, and the coefficient above all on the assumption that electrons and holes have the same relaxation time. At 300, 600 and 900 K the two sets disagree even in its sign, so the bands alone don't settle it.", "A null Seebeck coefficient at one doping is where the Fermi level would lie over 0.5 eV beyond the gap, which wasn't calculated.", "The highest power factor is sought among the dopings of 10¹⁷ to 10²¹ per cm³ that give the coefficient the carriers' own sign, and leave the Fermi level within 0.5 eV of the gap. At 300 and 600 K its coefficient is under 100 μV/K in size, so the carriers' own conduction of heat would leave a poor thermoelectric.", "The remaining notes are on the crystal's structure and ground state.", "In r²SCAN+rVV10, a gap as narrow as this crystal's is often half the real one, or less."]}, "run_times": {"this_property": ["r²SCAN single point, 2 runs (10 atoms): 11 s (49 k-points) and 20 s (169 k-points) on 4 vCPUs (AMD EPYC).", "r²SCAN single point with band energies, 4 runs (10 atoms, 100 k-points): from 19 s (bands at 12 k-points) to 38 s (bands at 56 k-points) on 4 vCPUs (AMD EPYC), summing to 1.9 min.", "r²SCAN+SOC single point with band energies, 4 runs (10 atoms, 100 k-points): from 20 s (bands at 21 k-points) to 1.8 min (bands at 248 k-points) on 16 vCPUs, summing to 4.4 min.", "r²SCAN+SOC single point with band energies, 10 runs (10 atoms, 100 k-points): from 2.3 min to 14 min (both of those: bands at 247 k-points) on 16 vCPUs (Intel Xeon), summing to 61 min.", "BoltzTraP2, band interpolation and Boltzmann transport, 4 runs (10 atoms, 20 bands): from 60 s (1,478 irreducible k-points) to 2.6 min (2,934 irreducible k-points) on 4 vCPUs (AMD EPYC), summing to 6.8 min.", "Together these used 18 vCPU-hours."]}}